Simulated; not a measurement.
{"formula": "CuAu5Si", "space_group": "P4/mmm", "property": "electric field gradients and quadrupole couplings", "method": {"name": "r²SCAN", "program": "dft", "known_error": "In our tests on 74 crystals, 83 quadrupole couplings of various elements lay typically 10% from the measured ones, and within 25% four times in five, though small ones can be far off."}, "notes": ["Spin–orbit coupling is left out, which can move the gradients at and beside Au. In our tests it moved some heavy elements' by next to nothing, and Bi's in Bi₂Se₃ by over half."], "caution": "Some of these results are doubtful; see the notes after them.", "structure": {"cell": {"a": 4.145, "c": 6.878}, "sites": [["Cu", "1a", 0, 0, 0], ["Au", "1c", 0.5, 0.5, 0], ["Au", "4i", 0, 0.5, 0.2842], ["Si", "1b", 0, 0, 0.5]], "relaxed_in": "r²SCAN", "starting_structure": "a calculated one from the Alexandria database"}, "values": {"sites": null}, "ground_state": {"method": "r²SCAN", "program": "dft", "energy_above_hull_meV_per_atom": 50, "magnetic_order": "none"}, "notes_on_the_results": {"notes": ["The gradients are for atoms at rest. Vzz is the tensor's principal value of largest size, in 10²¹ V/m², and η its asymmetry. C_Q is the size of eQVzz/h, for ¹⁹⁷Au, which has spin 3/2 and Q = +547 mb (Stone, IAEA, INDC(NDS)-0833, 2021). A site's number counts its element's sites in the structure's order. None is given as a value, since a gradient at Au didn't settle.", "At Au1, Vzz = −3.92 along c and η = 0, so ¹⁹⁷Au has C_Q = 51.8 MHz and its NQR line at 25.9 MHz.", "The gradient at Au2 didn't settle, since its Vzz of about −0.58 changes by 0.21 on a coarser mesh of k-points.", "By Löwdin's projections, Au1's d orbitals hold 9.79 electrons, and dxy + dx²−y² − (dxz + dyz)/2 − dz² is +0.01, with z along the axis of Vzz. These counts move charge from anions to cations, so they compare only between sites with like neighbours, and to about 0.03 electron. A positive imbalance makes Vzz more positive, but uneven p orbitals, which aren't counted, often outweigh it.", "Vzz at other sites: Cu +0.98, Si +1.34.", "At another element's site that isn't called unsure, a coarser mesh of k-points may change the gradient by up to a quarter, or by 0.04 × 10²¹ V/m² where it is small.", "The remaining notes are on the crystal's structure and ground state.", "Another structure of this formula, one from OQMD in space group P4/mmm too but with its atoms arranged differently, lies 16 meV per atom below the crystal."]}, "run_times": {"this_property": ["r²SCAN single point with electric field gradients (7 atoms, 3,200 k-points, 800 eV cutoff): 39 s on 16 vCPUs (Intel Xeon).", "r²SCAN single point with electric field gradients (7 atoms, 1,536 k-points, 800 eV cutoff): 61 s on 4 vCPUs (AMD EPYC).", "r²SCAN single point (7 atoms, 720 k-points): 27 s on 4 vCPUs (Intel Xeon).", "Together these used 16 vCPU-minutes."]}}